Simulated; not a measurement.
{"formula": "Sr5AuIn4", "space_group": "P4/mmm", "property": "Bader charges", "method": {"name": "r²SCAN, with Bader's analysis of the density", "program": "our DFT code", "known_error": "In our tests on over 100 crystals, our DFT code's and VASP's mean charges of an element differed by 0.01 e in the median, and by about 0.3 e at most, in perchlorates, where our DFT code's match a calculation with all the electrons."}, "notes": ["Sites are numbered by element in the order of the structure's list, and are given only where an element's atoms differ by 0.05 e or more.", "A Bader charge is not an oxidation state: in a salt it's usually smaller, and in an alloy it also counts how the atoms share the space.", "Our own script averages the atoms' charges, and gives any maximum of the density on a bond between two like atoms of a non-metal or metalloid to those atoms.", "Electrons between the atoms, as in an electride, count as an atom's unless the density has a maximum there.", "The values leave out spin–orbit coupling."], "values": {"mean_charges_e": {"Sr": 1.29, "Au": -1.47, "In": -1.25}, "charges_of_unlike_sites_e": {"Sr1": 1.27, "Sr2": 1.27, "Sr3": 1.32}, "mean_basin_volumes_Å3": {"Sr": 21.4, "Au": 39.5, "In": 43.8}}, "structure": {"cell": {"a": 3.987, "c": 20.245}, "sites": [["Sr", "1a", 0, 0, 0], ["Sr", "2g", 0, 0, 0.2041], ["Sr", "2g", 0, 0, 0.4093], ["Au", "1d", 0.5, 0.5, 0.5], ["In", "2h", 0.5, 0.5, 0.1033], ["In", "2h", 0.5, 0.5, 0.3044]], "relaxed_in": "r²SCAN", "starting_structure": "a calculated one from the Alexandria database"}, "ground_state": {"method": "r²SCAN", "program": "our DFT code", "energy_above_hull_meV_per_atom": 43, "magnetic_order": "none"}, "run_times": {"this_property": ["Our DFT code, r²SCAN single point with Bader charges (10 atoms, 324 k-points): 34 s on 4 vCPUs (AMD EPYC)."]}}